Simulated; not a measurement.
{"material": "amorphous Ge₈₁W₁₄Ga₅ oxide", "family": "optical oxide films and glasses", "design": {"base": "Ge", "second": "W", "second_percent": 14, "third": "Ga", "third_percent": 5, "fourth": null, "fourth_percent": 0}, "nominal_atomic_percent": {"Ga": 1.61, "Ge": 26.0, "O": 67.9, "W": 4.49}, "method": "One cell of this glass, which learned potentials quenched from the melt and DFT then relaxed. One cell's values scatter about the glass's. Springs kept the hot anions from pairing. So fast a quench leaves more disorder than a real glass has, and the composition may really crystallise or unmix. VASP then calculated the cells in r²SCAN+rVV10 at one k-point, without spin. A cell counts as relaxed if no force is over 0.15 eV/Å. A learned potential proposes how the ions follow a strain or a field, and directions in which it slides are pinned. That can leave one cell's modulus a fifth too high. The moduli are Voigt's averages, an upper bound. Neighbours are counted within 1.32 times the cation's usual distance to its three nearest anions, and their means are over the cations. The mean bond length averages each kind of bond's median. The formation energy is from the elements' crystals and molecules, whose runs had their own cutoff and k-meshes, with no correction. The electrons' responses are plain r²SCAN's. The spectrum is of independent electrons on a finer mesh, with the empty bands raised by HSE06's shift. Tauc's line is fitted where α is 30,000 to 200,000 per cm, and no gap is given where it ends well below the cells' lowest transitions. The index is at 633 nm, from ε∞ in a finite field, with that spectrum's dispersion.", "check_against_measurements": {"summary": "Against measurements on dense films and bulk glasses of oxides and oxynitrides, this method's mean error, and its root-mean-square error in a change, were: density 1% low and 5% (45 cases); Young's modulus 18% low and 21% (29 cases); index 1% high and 3% (34 cases); dielectric constant κ 3% low and 37% (76 cases); Tauc gap 13% low and 23% (31 cases, and 1 with no value). Over amorphous materials of all sorts, they were 1% high and 2% for 50 bond lengths, and 1% high and 13% for 53 coordination numbers. No formation energy or thermal conductivity was compared.", "properties": {"density": {"bar": "met", "least_change_taken_as_resolved": "12%"}, "Young's modulus": {"bar": "missed, with an error in a change of 21% (23% among films), against a bar of 11% and 64% for predicting no change", "least_change_taken_as_resolved": "26%"}, "refractive index": {"bar": "missed, with an error in a change of 4.1% among films, against a bar of 3.5% and 19% for predicting no change", "least_change_taken_as_resolved": "7%"}, "dielectric constant κ": {"bar": "missed, with an error in a change of 37% (45% among films), against a bar of 15% and 90% for predicting no change", "least_change_taken_as_resolved": "57%"}, "Tauc gap": {"bar": "missed, with an error in a change of 23%, against a bar of 9% and 39% for predicting no change", "least_change_taken_as_resolved": "26%"}, "mean bond length": {"bar": "missed, with an error in a change of 2.7% among films, against a bar of 2% and 22% for predicting no change", "least_change_taken_as_resolved": "4%"}, "mean coordination number": {"bar": "missed, with an error in a change of 13% (15% among films), against a bar of 10% and 69% for predicting no change", "least_change_taken_as_resolved": "17%"}}}, "atoms_in_the_cell": {"Ga": 2, "Ge": 26, "O": 67, "W": 4}, "density_g_per_cm3": 3.871, "youngs_modulus_gpa": 41.227, "mean_coordination": 4.25, "mean_bond_length_angstrom": 1.78, "formation_energy_ev_per_atom": -1.783, "static_dielectric_constant": 6.321, "refractive_index": 1.666, "tauc_gap_ev": 4.716, "bulk_modulus_gpa": 31.986, "shear_modulus_gpa": 16.039, "electronic_dielectric_constant": 2.695, "hse06_gap_between_levels_at_gamma_ev": 4.148, "failures": [], "structure_from_the_learned_potential": {"cubic_cell_side_angstrom": 11.867, "positions_angstrom": {"Ga": [[8.012, 7.341, 0.678], [10.634, 8.258, 0.188]], "Ge": [[5.112, 5.156, 6.571], [1.281, 5.455, 4.534], [6.408, 7.087, 8.324], [3.181, 6.745, 8.831], [4.526, 11.464, 10.958], [7.482, 8.873, 5.992], [4.476, 0.595, 4.795], [1.508, 4.752, 10.809], [10.213, 8.219, 7.578], [10.16, 3.687, 10.734], [9.37, 10.83, 1.057], [0.255, 10.749, 0.037], [5.608, 7.169, 4.067], [9.577, 10.678, 9.648], [4.343, 2.157, 7.274], [3.3, 9.509, 4.402], [5.34, 5.306, 1.45], [11.592, 1.028, 9.66], [9.243, 6.365, 9.635], [3.128, 10.166, 1.368], [8.197, 4.254, 1.367], [0.667, 6.164, 1.632], [7.599, 0.431, 5.709], [1.384, 8.062, 6.579], [2.537, 2.024, 9.755], [8.878, 1.582, 3.007]], "O": [[4.567, 4.117, 2.487], [2.807, 4.354, 4.643], [4.492, 10.721, 4.828], [9.394, 3.405, 0.413], [2.21, 5.367, 9.338], [6.918, 8.256, 4.452], [3.776, 6.01, 7.261], [5.953, 6.633, 2.444], [0.112, 4.261, 4.264], [1.676, 5.914, 0.226], [9.018, 4.671, 9.836], [10.817, 11.588, 8.814], [6.455, 7.828, 11.751], [11.693, 7.657, 1.456], [5.115, 3.431, 6.383], [1.528, 2.149, 3.477], [9.041, 9.033, 1.066], [10.502, 2.225, 3.08], [10.313, 2.14, 9.98], [4.012, 8.654, 1.114], [8.573, 5.94, 1.72], [2.562, 10.237, 2.989], [10.424, 6.667, 8.39], [6.285, 8.439, 7.211], [3.041, 7.624, 10.512], [7.823, 1.215, 7.234], [9.5, 7.041, 11.268], [1.061, 1.757, 8.831], [3.503, 2.892, 8.582], [2.025, 9.306, 5.536], [4.985, 7.143, 9.367], [9.185, 11.314, 11.255], [6.531, 5.55, 7.529], [1.776, 10.001, 0.31], [0.521, 0.354, 11.062], [8.517, 0.144, 2.013], [3.461, 1.223, 6.086], [11.633, 4.613, 10.598], [7.589, 2.298, 9.669], [0.245, 2.288, 0.985], [4.148, 11.485, 0.826], [4.035, 1.581, 3.402], [7.747, 7.198, 9.378], [7.997, 11.201, 9.018], [4.707, 9.721, 10.668], [2.279, 3.17, 11.05], [11.489, 4.752, 1.778], [9.556, 9.111, 8.925], [5.475, 5.692, 4.954], [8.998, 8.074, 6.327], [7.925, 3.012, 2.625], [6.611, 4.452, 0.613], [11.09, 10.915, 1.466], [8.829, 0.995, 4.635], [11.227, 9.573, 10.929], [11.677, 8.774, 6.875], [4.064, 7.975, 4.159], [2.27, 8.046, 8.066], [1.173, 6.45, 5.938], [6.009, 0.34, 10.512], [2.1, 3.893, 1.95], [3.23, 0.46, 10.146], [1.59, 6.447, 3.111], [6.14, 1.025, 4.97], [4.441, 6.147, 0.222], [7.724, 10.572, 5.881], [5.373, 0.955, 8.015]], "W": [[4.605, 7.942, 11.377], [3.103, 3.217, 3.255], [7.006, 0.883, 8.949], [0.145, 3.069, 2.504]]}}, "structure_relaxed_by_dft": {"cubic_cell_side_angstrom": 11.805, "positions_angstrom": {"Ga": [[7.96, 7.301, 0.697], [10.568, 8.229, 0.199]], "Ge": [[5.103, 5.092, 6.504], [1.271, 5.404, 4.536], [6.377, 7.018, 8.27], [3.16, 6.688, 8.762], [4.521, 11.407, 10.905], [7.423, 8.838, 5.959], [4.471, 0.564, 4.752], [1.495, 4.744, 10.775], [10.139, 8.16, 7.532], [10.102, 3.633, 10.694], [9.286, 10.774, 1.088], [0.248, 10.72, 0.051], [5.588, 7.127, 4.023], [9.58, 10.598, 9.64], [4.339, 2.109, 7.233], [3.277, 9.434, 4.371], [5.312, 5.271, 1.397], [11.564, 1.029, 9.597], [9.207, 6.304, 9.592], [3.112, 10.099, 1.352], [8.159, 4.23, 1.378], [0.669, 6.187, 1.656], [7.585, 0.459, 5.717], [1.355, 8.02, 6.542], [2.565, 2.046, 9.729], [8.807, 1.58, 3.017]], "O": [[4.541, 4.063, 2.419], [2.801, 4.299, 4.639], [4.5, 10.623, 4.788], [9.343, 3.344, 0.442], [2.171, 5.325, 9.272], [6.865, 8.268, 4.392], [3.76, 5.956, 7.188], [5.922, 6.61, 2.386], [0.113, 4.198, 4.226], [1.645, 5.944, 0.223], [8.943, 4.619, 9.813], [10.824, 11.491, 8.776], [6.411, 7.772, 11.677], [11.665, 7.705, 1.476], [5.108, 3.364, 6.302], [1.516, 2.103, 3.338], [8.969, 8.976, 1.096], [10.453, 2.169, 2.991], [10.245, 2.101, 9.906], [3.984, 8.576, 1.127], [8.534, 5.908, 1.749], [2.533, 10.184, 2.971], [10.393, 6.611, 8.346], [6.21, 8.37, 7.152], [3.0, 7.593, 10.438], [7.798, 1.311, 7.209], [9.456, 6.993, 11.224], [1.092, 1.794, 8.79], [3.556, 2.893, 8.557], [1.992, 9.26, 5.496], [4.952, 7.076, 9.315], [9.094, 11.253, 11.225], [6.518, 5.475, 7.481], [1.764, 9.941, 0.282], [0.525, 0.403, 11.048], [8.409, 0.129, 2.051], [3.438, 1.182, 6.043], [11.56, 4.589, 10.543], [7.544, 2.343, 9.663], [0.201, 2.419, 0.849], [4.151, 11.418, 0.841], [4.013, 1.546, 3.36], [7.714, 7.147, 9.324], [8.029, 11.194, 8.959], [4.673, 9.669, 10.601], [2.327, 3.189, 11.036], [11.38, 4.806, 1.784], [9.471, 9.046, 8.876], [5.499, 5.632, 4.89], [8.919, 7.992, 6.286], [7.867, 3.026, 2.667], [6.595, 4.422, 0.568], [11.016, 10.86, 1.483], [8.835, 0.999, 4.649], [11.126, 9.565, 10.852], [11.594, 8.748, 6.832], [4.016, 7.881, 4.149], [2.267, 8.011, 8.012], [1.111, 6.384, 5.951], [6.004, 0.36, 10.485], [2.037, 3.984, 1.994], [3.216, 0.462, 10.109], [1.575, 6.459, 3.153], [6.14, 0.998, 4.904], [4.379, 6.078, 0.176], [7.705, 10.538, 5.944], [5.372, 0.897, 7.962]], "W": [[4.565, 7.887, 11.302], [3.087, 3.191, 3.22], [7.008, 0.912, 8.925], [0.124, 3.091, 2.43]]}}, "run_times": ["melt and quench on the learned potential PET-MAD-S 1.6 (with VASP's single points, to correct its pressure), 6 runs (98 to 103 atoms): 8,976 to 10,728 s each on 4 vCPUs (AMD EPYC).", "r²SCAN+rVV10 relaxation in VASP, 6 runs (98 to 103 atoms): 1,058 to 2,258 s each on 16 vCPUs (AMD EPYC, Intel Xeon).", "r²SCAN response to a field in VASP, 4 runs (98 to 103 atoms): 2,981 to 4,412 s each on 16 vCPUs (AMD EPYC, Intel Xeon).", "r²SCAN response to a field in VASP (again, by damped steps, as the Born charges had missed their sum rule), 2 runs (98 to 99 atoms): 4,474 to 4,830 s each on 16 vCPUs (AMD EPYC, Intel Xeon).", "r²SCAN+rVV10 force constants in VASP, 4 runs (98 to 103 atoms): 1,392 to 2,052 s each on 16 vCPUs (AMD EPYC, Intel Xeon).", "r²SCAN+rVV10 elastic constants in VASP, 6 runs (98 to 103 atoms): 2,169 to 3,056 s each on 16 vCPUs (AMD EPYC, Intel Xeon).", "HSE06 levels in VASP, 4 runs (98 to 103 atoms): 233 to 427 s each on 16 vCPUs (AMD EPYC).", "r²SCAN optical spectrum in VASP, 4 runs (98 to 103 atoms): 1,285 to 2,038 s each on 16 vCPUs (AMD EPYC)."]}